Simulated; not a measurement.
{"formula": "KYb(C2O4)2·4H2O", "space_group": "C2/c", "property": "band gap", "method": {"name": "HSE06, without phonons or spin–orbit coupling", "program": "dft", "known_error": "We have no test on such magnets, and in our tests on 44 magnetic insulators of 3d metals HSE06 missed the measured gap by 0.7 eV on average."}, "notes": ["Spin–orbit coupling, which is left out, splits a partly filled f shell, and may change this gap markedly.", "Coordinates of k are in the reciprocal axes of the conventional cell.", "The remaining notes are on the crystal's structure and ground state.", "r²SCAN binds trivalent Yb too weakly, by about 0.6 eV for each Yb atom beyond its usual error, and divalent YbCl₂ by 0.4, in our tests against measurement. It also puts Yb's filled 4f levels too high, which narrows the gap of a compound of divalent Yb or closes it.", "r²SCAN+rVV10 can choose the wrong magnetic order, or give one to a crystal that really has none."], "caution": "The crystal's structure or ground state is in some doubt; see the notes after the results.", "values": {"band_gap_eV": 4.62, "gap_type": "direct", "valence_top_at": "Γ", "conduction_bottom_at": "Γ", "least_direct_gap_eV": 4.62, "band_gap_with_spin_orbit_eV": null}, "structure": {"cell": {"a": 15.271, "b": 8.665, "c": 11.238, "beta": 132.36}, "sites": [["K", "4e", 0, 0.1265, 0.25], ["Yb", "4e", 0, 0.6274, 0.25], ["H", "8f", 0.1052, 0.1499, 0.0963], ["H", "8f", 0.1743, 0.006, 0.6667], ["H", "8f", 0.2373, 0.2604, 0.6538], ["H", "8f", 0.2476, 0.3801, 0.417], ["C", "8f", 0.0127, 0.4188, 0.0357], ["C", "8f", 0.2272, 0.167, 0.9711], ["O", "8f", 0.0144, 0.3118, 0.9616], ["O", "8f", 0.0298, 0.4068, 0.1606], ["O", "8f", 0.1182, 0.1512, 0.8571], ["O", "8f", 0.1628, 0.0932, 0.1964], ["O", "8f", 0.1961, 0.1698, 0.5844], ["O", "8f", 0.196, 0.438, 0.9549]], "relaxed_in": "r²SCAN+rVV10", "starting_structure": "a measured one from the Crystallography Open Database"}, "ground_state": {"method": "r²SCAN+rVV10", "program": "dft", "energy_above_hull_meV_per_atom": 33, "band_gap_eV": 1.02, "band_gap_with_spin_orbit_eV": 0.85, "magnetic_order": "antiferromagnetic", "kind_of_order_is_decided_in_this_method": false}, "notes_on_the_results": {"notes": ["The valence bands are as high at the zone-boundary point k = (0.5, 0.5, −0.5), to within 0.01 eV.", "The conduction bands are as low at the zone-boundary point k = (1, 0, −0.5), to within 0.01 eV.", "HSE06 with spin–orbit coupling isn't set up here for magnets. The change that the coupling makes in r²SCAN+rVV10 would leave a gap of 4.46 eV, but what it does to this partly filled shell there needn't hold in HSE06.", "The remaining notes are on the crystal's structure and ground state.", "The crystal's relaxation began in space group I4_1/a with 52 atoms in the primitive cell, and didn't keep that symmetry.", "The magnetic order is undecided, since the lowest states are too close to rank with confidence.", "The gap depends on the order: in r²SCAN+rVV10 and on the same k-points, another state, with a net moment of 1.0 μB per formula unit, has a gap that is 0.13 eV narrower."]}, "run_times": {"this_property": ["HSE06 single point with band energies (52 atoms, 16 k-points, bands at 3 k-points, spin-polarised): 36 min on 16 vCPUs (AMD EPYC)."]}}